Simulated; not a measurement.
{"film": "amorphous In–Ga oxide (In:Ga = 3:1)", "defect": "one added H", "series": "Added H atoms in amorphous In–Ga oxide (In:Ga = 3:1), from site to site", "method": "Plane-wave PAW DFT in our DFT code, at the one k-point (¼, ¼, ¼) and at the film's own fixed lattice. r²SCAN found the structures, with the middle of a smooth cutoff at 330 eV in the searches and then at 540 eV. HSE06, DD-PBE0 and HISS are single points at those structures, at 510 eV. DD-PBE0 has 1/ε∞ = 0.255 of exact exchange, by the film's calculated ε∞, and HISS is a double range-separated hybrid. An even number of electrons was relaxed without spin, and then tested for a lower magnetic state in r²SCAN, but in the hybrids only at saddles with a narrow gap. \"HSE06, relaxed\" is no single point, but has each structure converged again in HSE06. At each charge DFT relaxed starting structures about the site, and for a full shell that stayed there a learned potential proposed more. The lowest form at the site was taken, which needn't be the lowest in the cell. Where hops were searched, it then settled, step by step, into any lower minimum that it reaches with its electrons kept, either over less than 0.2 eV or, if that minimum is no hop away, by a way no higher than its lowest hop. Values are for the settled form unless they say otherwise. H was searched throughout one sphere, of radius 3.5 Å about an O, so its forms lie at different places. At +1 it's a hydroxyl. At −1 it was searched as H⁻ on metal, and separately as a hydroxyl beside two electrons that metals trap within 4.2 Å of the H, and a level takes the lower of those in each method unless it says otherwise. That second search mostly began by drawing two metals together as the O between them made way. It had no learned potential, hops or settling, so how fast its form arises is unknown, and charge 0 wasn't started from it. A hop moves an O or H by over 1.5 Å to another site, or changes what an H is bonded to. It keeps any trapped electrons at every minimum and saddle on its way, and in r²SCAN has a barrier back of at least 0.15 eV. Its barrier is r²SCAN's highest saddle over the start, with no zero-point energy or correction for images. Where it has several, those within 0.1 eV of that one were tested too, and some lower ones, as where its prefactor is large. Its rate adds the waiting time over any of them that lengthens the wait by a quarter or more in some method. An untested one may still be the slowest. A rate is along that one way, and counts no time in any minimum but the start. A hop's end may fall further. A single hop may be undone, so these aren't the activation energies of diffusion. Climbing-image nudged elastic bands (NEBs) ran towards the likeliest neighbouring minima. A saddle was sought at each hump, and any that converged was relaxed down both sides, until saddles, or NEBs with no hump, joined the two ends, or a few rounds had run. The lowest hops found are given, with each sort of end in turn. Rates are from harmonic transition-state theory with quantum modes and no thermal expansion, times Skodje and Truhlar's tunnelling factor for a parabolic barrier. A prefactor is one saddle's rate divided by exp(−barrier/kT), so it includes the zero-point energy, which the barrier leaves out. Every method's rate has r²SCAN's prefactor, in which any other mode within 15 cm⁻¹ of zero counts as 15. The modes are the whole cell's, at the lower cutoff. Structures and charges are r²SCAN's. In, Ga and Zn count as bonded to O within 2.65, 2.35 and 2.5 Å, and to H within 2.45, 2.2 and 2.25. A bond to O is broken or made if it passes that by 0.15 Å on both sides. Coordinates are in Å from the O, the vacant site, the H or the middle of two H.", "film's_making": "The film is modelled by 8 cubic, periodic and stoichiometric cells of 180 atoms, with no surface and no hydrogen of their own. A learned potential cooled each from a melt, at 10 K/ps from 1,900 to 700 K, at no pressure. r²SCAN relaxed the cells to zero pressure, though a cube keeps a shear stress of about 1 GPa, and aged them: it put a vacancy (neutral, and +2) or a proton at each O, or a hydride beside each metal atom, relaxed, undid that and relaxed again, and kept any form that was over 0.04 eV lower with no O–O or metal–metal bond. A wider search can still find lower ones. A sputtered or ALD film isn't made so, and its structure may differ.", "known_errors": "At 34 sites r²SCAN's search was repeated with twice the effort and another seed. Of their 50 lowest barriers, 37 stayed within 0.05 eV. The rest moved by a median of 24%, and three several-fold, mostly as the defect began in another form. At the full cutoff and with opposite finite differences, 12 hops' r²SCAN prefactors moved by 0.08 of a decade (root mean square; 20%), but the harmonic approximation itself wasn't tested. Converged again in cells eight times as large, in r²SCAN at the lower cutoff, 61 barriers moved by 0.10 eV (root mean square; 12% of their mean), and most where the defect rearranges the film widely. Nine more had saddles whose filled level lay over r²SCAN's conduction edge or within 0.3 eV of it, and at least four of those ionised. Even with their electrons kept at the defect, the nine fell by 25% on average (17% in HSE06 at those structures), and two by over 75%. At the same structures, 31 r²SCAN barriers differed in VASP by 0.05 eV (root mean square; 6%). Against the RPA at the same structures, 36 barriers of defects with H were on average 12% lower in r²SCAN, and 7 to 8% in HSE06 and DD-PBE0, while HISS's scattered by 12%. For 24 of bare vacancies, the root mean square difference was 5% in HSE06 and DD-PBE0, 10% in r²SCAN and 14% in HISS. ", "lab_check": "We found no measurement of single hops in a film, or of H⁻'s, so only H⁺'s long-range diffusion was tested. For H⁺ in crystalline In₂O₃, HSE06's diffusivity at 450 °C was 6 times the measured one, within our bar of 30 times, but its activation energy was 44% (0.21 eV) too high, which misses our bar of 25%. In amorphous InGaZnO₄, HSE06's diffusivity (a geometric mean of eight cells) was off from four measured ones by a factor of 12 (from the logarithms' root mean square), within the bar of 30, being about 12 times too low at 100 °C and 19 times too high at 400. Its activation energy was 54% (0.44 eV) over the slope through those four, which misses the bar of 25%, and the other methods' were 46 to 68% over. The search was widened after the first comparison, in which HSE06 had a factor of 14 and 61%. The four are from one study, by way of a later paper's figure, of films rich in H whose ratio we took to be 1:1:1, and don't lie on one line: deuterium's slope up to 200 °C is 0.89 eV, and H's from 300 °C is 1.29. In crystalline ZnO, where we set no bar as measured slopes disagree, HSE06's diffusivity at 300 °C was about 85 times two measured ones, which traps may lower. Models of films' anneals and transistors' drift that were built on like calculations have missed their tests against measurements.", "cell": {"atoms": "In54 Ga18 O108", "side_Å": 13.27, "film's_density_g/cm³": 6.51}, "site": "cell 1, site 87, an O that was chosen at random, apart from its cell's others, but its defect then led to a lower form of the cell, in which it needn't be a typical one", "charges": [{"charge": "+1", "start": {"hydrogen_is": "a hydroxyl", "hydrogen": [{"nearest_O_Å": 0.977, "next_O_Å": 2.23, "between_those_O_Å": 3.19, "nearest_O's_metals": "In at 2.20 Å (6 O), In at 2.27 Å (6 O), In at 2.37 Å (5 O)", "Bader_charge_e": 0.59}]}, "search": "17 relaxations at neighbouring places, 26 NEBs and 34 saddles", "hops": [{"hop": "the proton moves to another O", "saddles_on_the_way": 1, "H_moves_Å": [1.5], "film's_change": {"furthest_move": "O by 0.31 Å", "bonds_broken": "1 In–O"}, "saddle": {"its_unstable_mode_moves_most": "H", "hydrogen": [{"nearest_O_Å": 1.215, "next_O_Å": 1.34, "between_those_O_Å": 2.54, "nearest_O's_metals": "Ga at 1.92 Å (4 O), In at 2.14 Å (6 O)", "Bader_charge_e": 0.61}], "atoms_within_3.5_Å_of_the_moving_H_xyz": "H 0.00 0.00 0.00; O 0.68 0.05 -1.00; O -0.45 0.01 1.27; In 1.88 1.55 -0.05; O -2.09 -1.61 -0.62; In -1.08 -2.04 1.55; O 0.64 -2.69 0.39; O 0.32 2.63 0.92; O 2.38 0.12 1.52; In -1.65 1.84 1.54; Ga 0.58 0.55 -2.85; O -2.60 1.48 -0.37; In 2.48 -1.76 0.01; In 1.03 0.82 2.94; Ga -3.21 -0.18 -0.85; O -0.96 -0.32 -3.34", "imaginary_wavenumber_cm⁻¹": 1282}, "end": {"hydrogen_is": "a hydroxyl", "hydrogen": [{"nearest_O_Å": 0.973, "next_O_Å": 2.42, "between_those_O_Å": 3.26, "nearest_O's_metals": "Ga at 1.92 Å (4 O), In at 2.21 Å (6 O)", "Bader_charge_e": 0.61}]}, "end_over_the_start_eV": {"r²SCAN": 0.09, "HSE06": 0.04, "DD-PBE0": 0.04, "HISS": 0.02, "HSE06, relaxed": 0.06}, "barrier_eV": {"r²SCAN": 0.7, "HSE06": 0.78, "DD-PBE0": 0.79, "HISS": 0.95, "HSE06, relaxed": 0.8}, "barrier's_range_across_methods": {"eV": 0.25, "percent_of_their_mean": 31}, "zero-point_change_eV": -0.16, "rates": {"100 °C": {"prefactor_THz": 3700.0, "log10_of_the_rate_per_second": {"r²SCAN": 6.1, "HSE06": 5.0, "DD-PBE0": 4.9, "HISS": 2.7, "HSE06, relaxed": 4.8}, "range_in_decades": 3.4, "H's_rate_over_D's": 8.6}, "250 °C": {"prefactor_THz": 520.0, "log10_of_the_rate_per_second": {"r²SCAN": 7.9, "HSE06": 7.2, "DD-PBE0": 7.1, "HISS": 5.5, "HSE06, relaxed": 7.0}, "range_in_decades": 2.4, "H's_rate_over_D's": 3.9}, "400 °C": {"prefactor_THz": 220.0, "log10_of_the_rate_per_second": {"r²SCAN": 9.1, "HSE06": 8.5, "DD-PBE0": 8.4, "HISS": 7.2, "HSE06, relaxed": 8.4}, "range_in_decades": 1.9, "H's_rate_over_D's": 2.8}}}, {"hop": "the proton moves to another O", "saddles_on_the_way": 1, "H_moves_Å": [3.03], "film's_change": {"furthest_move": "In by 0.72 Å", "move_over_0.5_Å": "1 In", "bonds_broken": "2 In–O", "bonds_made": "1 In–O"}, "saddle": {"its_unstable_mode_moves_most": "H", "hydrogen": [{"nearest_O_Å": 1.167, "next_O_Å": 1.28, "between_those_O_Å": 2.39, "nearest_O's_metals": "In at 2.15 Å (6 O), In at 2.18 Å (5 O), In at 2.44 Å (6 O)", "Bader_charge_e": 0.6}], "atoms_within_3.5_Å_of_the_moving_H_xyz": "H 0.00 0.00 0.00; O 1.15 0.20 0.03; O -1.22 0.11 0.40; In 0.30 1.09 1.83; In 1.04 1.60 -1.59; In -1.85 -1.92 0.20; O -0.04 -2.57 -0.86; In 1.71 -1.59 -1.53; O 0.36 -0.10 -2.80; O -0.46 2.73 -0.63; In -2.31 1.99 0.11; O 0.92 -0.40 3.04; O -1.62 1.41 2.69", "imaginary_wavenumber_cm⁻¹": 832}, "end": {"hydrogen_is": "a hydroxyl", "hydrogen": [{"nearest_O_Å": 0.979, "next_O_Å": 1.93, "between_those_O_Å": 2.77, "nearest_O's_metals": "In at 2.19 Å (5 O), In at 2.20 Å (6 O), In at 2.33 Å (6 O)", "Bader_charge_e": 0.59}]}, "end_over_the_start_eV": {"r²SCAN": 0.64, "HSE06": 0.53, "DD-PBE0": 0.53, "HISS": 0.46, "HSE06, relaxed": 0.54}, "barrier_eV": {"r²SCAN": 0.99, "HSE06": 0.88, "DD-PBE0": 0.89, "HISS": 0.84, "HSE06, relaxed": 0.89}, "barrier's_range_across_methods": {"eV": 0.15, "percent_of_their_mean": 17}, "zero-point_change_eV": -0.1, "rates": {"100 °C": {"prefactor_THz": 280.0, "log10_of_the_rate_per_second": {"r²SCAN": 1.1, "HSE06": 2.5, "DD-PBE0": 2.4, "HISS": 3.1, "HSE06, relaxed": 2.5}, "range_in_decades": 2.0, "H's_rate_over_D's": 4.5}, "250 °C": {"prefactor_THz": 98.0, "log10_of_the_rate_per_second": {"r²SCAN": 4.4, "HSE06": 5.5, "DD-PBE0": 5.4, "HISS": 5.9, "HSE06, relaxed": 5.4}, "range_in_decades": 1.4, "H's_rate_over_D's": 2.9}, "400 °C": {"prefactor_THz": 56.0, "log10_of_the_rate_per_second": {"r²SCAN": 6.3, "HSE06": 7.1, "DD-PBE0": 7.1, "HISS": 7.4, "HSE06, relaxed": 7.1}, "range_in_decades": 1.1, "H's_rate_over_D's": 2.3}}}, {"hop": "the proton moves to another O", "saddles_on_the_way": 1, "H_moves_Å": [1.73], "film's_change": {"furthest_move": "O by 0.29 Å"}, "saddle": {"its_unstable_mode_moves_most": "H", "hydrogen": [{"nearest_O_Å": 1.168, "next_O_Å": 1.35, "between_those_O_Å": 2.49, "nearest_O's_metals": "Ga at 1.85 Å (4 O), In at 2.33 Å (6 O)", "Bader_charge_e": 0.61}], "atoms_within_3.5_Å_of_the_moving_H_xyz": "H 0.00 0.00 0.00; O -0.66 -0.62 -0.74; O 0.53 0.53 1.12; In 0.31 -1.50 1.67; Ga -1.97 0.63 -1.08; O -1.37 2.27 -0.55; In -0.42 2.48 1.36; O 2.38 0.42 -1.67; O 2.05 -2.07 0.44; O -1.28 -0.95 2.94; In 0.71 -1.47 -2.92; In -1.77 -2.65 -1.01; O -0.64 -3.27 0.84", "imaginary_wavenumber_cm⁻¹": 937}, "end": {"hydrogen_is": "a hydroxyl", "hydrogen": [{"nearest_O_Å": 0.979, "next_O_Å": 2.42, "between_those_O_Å": 3.39, "nearest_O's_metals": "Ga at 1.88 Å (4 O), In at 2.37 Å (6 O), In at 2.47 Å (6 O)", "Bader_charge_e": 0.61}]}, "end_over_the_start_eV": {"r²SCAN": 0.66, "HSE06": 0.54, "DD-PBE0": 0.54, "HISS": 0.43, "HSE06, relaxed": 0.58}, "barrier_eV": {"r²SCAN": 1.02, "HSE06": 1.05, "DD-PBE0": 1.06, "HISS": 1.14, "HSE06, relaxed": 1.03}, "barrier's_range_across_methods": {"eV": 0.12, "percent_of_their_mean": 12}, "zero-point_change_eV": -0.14, "rates": {"100 °C": {"prefactor_THz": 2700.0, "log10_of_the_rate_per_second": {"r²SCAN": 1.7, "HSE06": 1.3, "DD-PBE0": 1.1, "HISS": 0.0, "HSE06, relaxed": 1.5}, "range_in_decades": 1.7, "H's_rate_over_D's": 5.1}, "250 °C": {"prefactor_THz": 670.0, "log10_of_the_rate_per_second": {"r²SCAN": 5.0, "HSE06": 4.7, "DD-PBE0": 4.6, "HISS": 3.8, "HSE06, relaxed": 4.9}, "range_in_decades": 1.2, "H's_rate_over_D's": 3.1}, "400 °C": {"prefactor_THz": 330.0, "log10_of_the_rate_per_second": {"r²SCAN": 6.9, "HSE06": 6.7, "DD-PBE0": 6.6, "HISS": 6.0, "HSE06, relaxed": 6.8}, "range_in_decades": 0.9, "H's_rate_over_D's": 2.4}}}]}, {"charge": "−1", "start": {"hydrogen_is": "H on metal", "hydrogen": [{"nearest_O_Å": 2.613, "its_metals": "Ga at 1.57 Å (3 O), In at 2.37 Å (6 O)", "Bader_charge_e": -0.43}]}, "search": "43 relaxations at neighbouring places, 20 NEBs and 29 saddles", "ionising": "It can give electrons to the conduction band, as it becomes a hydroxyl. In r²SCAN the lowest such way found has its top 0.84 eV over the start. That is only an upper bound, and has no rate, since the band lies well over its true edge at this k-point.", "hops": [{"hop": "H moves among the metals", "saddles_on_the_way": 2, "H_moves_Å": [2.53], "film's_change": {"furthest_move": "O by 1.88 Å", "move_over_0.5_Å": "4 O and 1 In", "bonds_broken": "4 In–O", "bonds_made": "1 In–O and 1 Ga–O"}, "saddle": {"its_unstable_mode_moves_most": "H", "hydrogen": [{"nearest_O_Å": 2.349, "its_metals": "Ga at 1.62 Å (4 O), In at 2.33 Å (4 O)", "Bader_charge_e": -0.4}], "atoms_within_3.5_Å_of_the_moving_H_xyz": "H 0.00 0.00 0.00; Ga -1.53 0.49 0.21; In 0.45 -1.76 -1.45; O 2.33 0.30 -0.05; O -1.51 -0.87 1.67; O 0.59 -0.01 -2.53; O -2.24 -0.53 -1.24; O -1.27 2.08 -1.04; Ga 1.96 0.92 -1.75; In -1.34 0.82 -2.73; O -0.29 -3.17 -0.19; O 0.64 0.58 3.17; In 0.07 -1.51 3.05; O 1.77 -2.22 1.93; O -3.00 1.26 1.16; In -2.14 -2.66 0.64", "imaginary_wavenumber_cm⁻¹": 184}, "end": {"hydrogen_is": "H on metal", "hydrogen": [{"nearest_O_Å": 2.281, "its_metals": "In at 1.80 Å (4 O), Ga at 1.88 Å (4 O)", "Bader_charge_e": -0.43}]}, "end_over_the_start_eV": {"r²SCAN": 0.26, "HSE06": 0.35, "DD-PBE0": 0.36, "HISS": 0.54, "HSE06, relaxed": 0.34}, "barrier_eV": {"r²SCAN": 0.42, "HSE06": 0.56, "DD-PBE0": 0.57, "HISS": 0.77, "HSE06, relaxed": 0.56}, "barrier's_range_across_methods": {"eV": 0.35, "percent_of_their_mean": 61}, "zero-point_change_eV": -0.07, "rates": {"100 °C": {"prefactor_THz": 72.0, "log10_of_the_rate_per_second": {"r²SCAN": 8.1, "HSE06": 6.3, "DD-PBE0": 6.2, "HISS": 3.4, "HSE06, relaxed": 6.3}, "range_in_decades": 4.7, "H's_rate_over_D's": 1.2}, "250 °C": {"prefactor_THz": 51.0, "log10_of_the_rate_per_second": {"r²SCAN": 9.6, "HSE06": 8.3, "DD-PBE0": 8.2, "HISS": 6.3, "HSE06, relaxed": 8.3}, "range_in_decades": 3.4, "H's_rate_over_D's": 1.2}, "400 °C": {"prefactor_THz": 43.0, "log10_of_the_rate_per_second": {"r²SCAN": 10.5, "HSE06": 9.5, "DD-PBE0": 9.4, "HISS": 7.8, "HSE06, relaxed": 9.5}, "range_in_decades": 2.6, "H's_rate_over_D's": 1.2}}}, {"hop": "H moves among the metals", "saddles_on_the_way": 3, "at_the_highest": "a rearrangement on the way", "H_moves_Å": [2.1], "film's_change": {"furthest_move": "O by 1.75 Å", "move_over_0.5_Å": "8 O and 1 In", "bonds_broken": "6 In–O", "bonds_made": "2 In–O and 2 Ga–O"}, "saddle": {"its_unstable_mode_moves_most": "H", "hydrogen": [{"nearest_O_Å": 2.388, "its_metals": "In at 1.85 Å (5 O), Ga at 2.13 Å (4 O)", "Bader_charge_e": -0.43}], "atoms_within_3.5_Å_of_the_moving_H_xyz": "H 0.00 0.00 0.00; In 1.74 -0.03 0.64; Ga -1.92 -0.83 -0.38; O -1.65 0.54 -1.64; O 0.47 -0.89 2.51; O 1.87 -1.86 -0.82; O -1.53 -2.19 0.89; O 1.29 1.71 1.91; Ga 1.78 -0.51 -2.30; O -1.35 2.40 1.15; In -0.58 1.05 2.81; O 2.93 0.70 -1.13; O 0.34 -1.47 -2.97; O -3.40 -0.23 0.61; O 1.26 1.12 -3.05", "imaginary_wavenumber_cm⁻¹": 110}, "end": {"hydrogen_is": "H on metal", "hydrogen": [{"nearest_O_Å": 2.659, "its_metals": "In at 1.76 Å (4 O)", "Bader_charge_e": -0.38}]}, "end_over_the_start_eV": {"r²SCAN": -0.04, "HSE06": -0.03, "DD-PBE0": -0.03, "HISS": 0.05, "HSE06, relaxed": -0.04}, "barrier_eV": {"r²SCAN": 0.45, "HSE06": 0.69, "DD-PBE0": 0.71, "HISS": 1.07, "HSE06, relaxed": 0.72}, "barrier's_range_across_methods": {"eV": 0.62, "percent_of_their_mean": 86}, "zero-point_change_eV": -0.15, "rates": {"100 °C": {"prefactor_THz": 1600.0, "log10_of_the_rate_per_second": {"r²SCAN": 9.2, "HSE06": 5.9, "DD-PBE0": 5.7, "HISS": 0.7, "HSE06, relaxed": 5.5}, "range_in_decades": 8.4, "H's_rate_over_D's": 1.4}, "250 °C": {"prefactor_THz": 720.0, "log10_of_the_rate_per_second": {"r²SCAN": 10.6, "HSE06": 8.2, "DD-PBE0": 8.1, "HISS": 4.5, "HSE06, relaxed": 7.9}, "range_in_decades": 6.0, "H's_rate_over_D's": 1.3}, "400 °C": {"prefactor_THz": 510.0, "log10_of_the_rate_per_second": {"r²SCAN": 11.4, "HSE06": 9.6, "DD-PBE0": 9.4, "HISS": 6.7, "HSE06, relaxed": 9.3}, "range_in_decades": 4.7, "H's_rate_over_D's": 1.2}}}]}], "note_on_the_runs": "A run of rough relaxations has up to four, with the time of all and the steps of the longest.", "run_times": ["rough r²SCAN relaxations of a search, in our DFT code, 32 runs (181 atoms): 115 to 708 s each on 8 vCPUs (AMD EPYC).", "rough r²SCAN bands, with their saddles and descents, in our DFT code, 96 runs (181 atoms): 157 to 7,361 s each on 8 vCPUs (AMD EPYC, Intel Xeon).", "r²SCAN saddle search and single point, in our DFT code, 6 runs (181 atoms): 276 to 668 s each on 8 vCPUs (AMD EPYC, Intel Xeon).", "single points in HSE06, DD-PBE0, HISS, with the search for lower states, in our DFT code, 4 runs (181 atoms): 951 to 1,289 s each on 16 vCPUs (AMD EPYC, Intel Xeon).", "HSE06 saddle search and single point, in our DFT code, 2 runs (181 atoms): 2,303 to 2,340 s each on 16 vCPUs (AMD EPYC, Intel Xeon).", "r²SCAN relaxation and single point, in our DFT code, 5 runs (181 atoms): 234 to 697 s each on 8 vCPUs (AMD EPYC, Intel Xeon).", "HSE06 relaxation and single point, in our DFT code, 4 runs (181 atoms): 24 to 28 s each on one H100.", "the whole cell's rough r²SCAN force constants, by finite differences, in our DFT code, 4 runs (181 atoms): 13,662 to 48,202 s each on 4 vCPUs (AMD EPYC, Intel Xeon).", "single points in HSE06, DD-PBE0, HISS, with the search for lower states, in our DFT code, 6 runs (181 atoms): 43 to 60 s each on one H100.", "HSE06 saddle search and single point, in our DFT code, 3 runs (181 atoms): 38 to 58 s each on one H100.", "HSE06 relaxation and single point, in our DFT code (181 atoms): 597 s on 16 vCPUs (AMD EPYC).", "rough r²SCAN relaxations of a search, in our DFT code, 12 runs (181 atoms): 171 to 1,885 s each on 4 vCPUs (AMD EPYC, Intel Xeon).", "the whole cell's rough r²SCAN force constants, by finite differences, in our DFT code, 3 runs (181 atoms): 227 to 254 s each on one H100."]}